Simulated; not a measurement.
{"material": "amorphous SiO₂/largely crystalline HfO₂ with an oxide layer of 50% Dy and 50% Po", "family": "dipole layers between amorphous silica and largely crystalline hafnia", "design": {"dopant": "Dy", "codopant": "Po", "share": 50}, "added_cations_1e14_per_cm2": {"Dy": 3.63, "Po": 3.63}, "method": "Learned potentials made this structure. NEP89 quenched the two films, and PET-MAD relaxed them, and then, with every mass set to 25 u, melted the middle of the stack at 5000 K, held it at 3200 K for 4.5 ps, cooled it to 1400 K in 9 ps and then to 100 K, and relaxed it. r²SCAN in our DFT code at 500 eV (PAW, Γ point, dipole correction) then relaxed it for up to 12 steps, towards 0.12 eV/Å. Atoms tagged 0 stayed where the potentials put them, and those tagged 2 moved as one body. The undoped stacks' and crystalline oxides' values were calculated beforehand in our DFT code, with the same PAW files. A threshold shift is the vacuum step of a blank, which is the same stack with a layer of HfO₂, less this stack's. The learned potential is poor for open 4f shells, so it melted Y in place of Dy, and only the DFT relaxation tells the two apart. There Dy is trivalent, with its 4f electrons held in the core, so their levels are left out of the gap.", "check_against_measurements": "This method missed its check: for six elements, differences between mean shifts were 0.32 V off, where 0.25 was allowed and predicting no change gives 0.44. That supports a large change's direction, and not its size. The other quantities are unchecked. Measured with Dy alone, in other stacks: about −0.25 V from a 1 nm cap, of which an unknown share reached the interface (Van Elshocht et al., Journal of Vacuum Science and Technology B 27, 209, 2009). No measured shift was compared for Po.", "limits": "There is no silicon channel, gate metal or fixed charge, and the layer was put at the interface by hand. The potentials have no explicit long-range electrostatics. PET-MAD's energies favour large dipoles more than r²SCAN's do, so it probably exaggerates differences between layers. The slab's free faces can set its gap. The melt's height is fixed by an assumed volume for each oxide, which the added thickness mostly repeats.", "note": "This is one small glass. Its step scatters from glass to glass by 0.6 to 1.2 V, depending on the layer, so only the mean of many is a prediction. A state's shares are as our DFT code divides it among the atoms, and another division would give other shares.", "caution": "Some of these results are doubtful; see the notes after them.", "zero_of_the_shifts": "The blank only adds HfO₂ to HfO₂, which should shift nothing, yet its vacuum step lies 0.26 ± 0.05 V from that of the stack with no layer, for an unknown cause. So the zero of these shifts is unsure by about that much, and those from the blank were mostly more negative than the measured ones.", "threshold_shift_of_all_cells_V": {"mean": -0.681, "standard_error": 0.073, "cells": 126, "mean_from_the_stack_with_no_layer": -0.402}, "r2SCAN": {"vacuum_step_hafnia_less_silica_eV": -0.508, "slab_gap_eV": 1.732, "highest_filled_state_shares": {"Si": 0.0, "O": 0.95, "Hf": 0.03, "Po": 0.01, "Dy": 0.01}, "lowest_empty_state_shares": {"Si": 0.04, "O": 0.45, "Hf": 0.0, "Po": 0.51, "Dy": 0.0}, "threshold_shift_V": -1.333, "largest_force_left_eV_per_angstrom": 0.086, "dopants": {"Dy": {"effective_coordination_number": 5.07, "oxygen_bond_angstrom": 2.233, "share_of_its_oxygens_on_Si": 0.39, "share_of_its_oxygens_on_Hf": 0.5}, "Po": {"effective_coordination_number": 3.35, "oxygen_bond_angstrom": 2.048, "share_of_its_oxygens_on_Si": 0.38, "share_of_its_oxygens_on_Hf": 0.31}}, "Si_O_Si_bridges": 42, "oxygens_on_one_Si": 13, "O_O_bonds": 0}, "structure_from_the_learned_potentials": {"cell_angstrom": [10.5, 10.5, 30.0], "elements": "Si O O O O Si Si O O O Si O Si O O Si Si O Si Si O O O O O O O Si O O Si O O O O O O O Si O Si Si O O Si O Si O O O O Si O O O O Si O O O Si O O Si O O Si O O Si Si Si O O O O Hf O O Hf Hf O O O O O Hf O O O O O Hf O O O Hf O O O O O O Hf O O Hf Hf Hf O O O O O Hf O O Hf Hf Hf O O Hf O O Hf O O O O Hf Hf O O Hf O Hf O Hf Hf O Hf Hf O O Po O O Po Po O O O O O Dy O Po O Dy O O O Dy Dy O", "tags": "1111101001001000110101010100110100111100100110101001001000011110010110111121112112111211121211222122111121221212211111122222212121221122221222221111111111111111111111", "positions_angstrom": [[7.656, 9.346, 17.845], [6.482, 3.019, 13.783], [3.554, 8.172, 11.824], [5.345, 9.462, 13.049], [10.129, 0.401, 15.098], [1.683, 9.349, 6.184], [9.151, 6.94, 9.877], [3.358, 4.165, 8.78], [4.925, 0.256, 5.942], [8.537, 8.297, 10.491], [9.61, 0.079, 6.369], [5.833, 0.377, 8.409], [3.129, 1.692, 11.744], [0.012, 7.313, 9.061], [5.95, 8.423, 5.612], [5.747, 9.278, 8.679], [8.415, 1.838, 10.281], [2.464, 3.248, 12.176], [7.364, 8.308, 6.457], [7.623, 3.927, 14.486], [2.105, 6.207, 8.028], [7.579, 9.825, 16.285], [8.967, 1.576, 6.191], [3.278, 6.398, 15.7], [4.511, 8.769, 7.733], [5.557, 8.997, 10.26], [7.072, 8.589, 8.04], [4.584, 9.181, 6.139], [7.632, 3.008, 11.078], [1.644, 1.012, 12.263], [1.116, 0.447, 8.489], [3.769, 3.552, 17.234], [8.209, 4.13, 6.881], [3.106, 8.949, 5.461], [4.159, 1.823, 13.106], [2.814, 5.794, 12.534], [9.998, 1.786, 10.724], [3.772, 0.162, 11.374], [8.014, 2.541, 7.113], [8.266, 6.064, 8.781], [4.912, 3.235, 13.421], [0.682, 6.831, 7.656], [0.907, 7.991, 6.578], [10.051, 9.954, 11.996], [4.65, 9.379, 11.594], [1.533, 2.036, 8.474], [8.488, 9.544, 11.552], [8.243, 2.182, 8.685], [1.505, 5.101, 10.404], [2.145, 10.183, 7.496], [6.48, 2.259, 6.705], [0.473, 0.584, 11.265], [10.131, 0.107, 7.926], [10.202, 5.732, 7.0], [8.256, 5.037, 13.396], [7.892, 6.78, 6.287], [8.597, 5.654, 7.231], [3.987, 2.076, 7.514], [8.492, 9.428, 6.049], [9.106, 5.84, 11.103], [1.781, 4.655, 11.961], [3.875, 6.259, 10.127], [7.886, 0.34, 10.743], [5.31, 1.259, 7.146], [0.48, 10.253, 5.49], [3.43, 2.111, 10.187], [3.064, 2.584, 8.712], [1.16, 10.376, 9.98], [1.671, 8.826, 15.01], [2.675, 5.5, 9.347], [3.959, 6.62, 11.735], [9.628, 5.688, 12.689], [3.574, 2.638, 20.628], [2.572, 0.141, 18.642], [1.955, 9.317, 22.725], [3.007, 1.091, 15.67], [7.871, 6.321, 16.797], [2.094, 7.727, 18.223], [8.953, 9.317, 22.724], [5.505, 9.448, 20.208], [3.356, 4.094, 19.212], [3.705, 8.991, 24.538], [9.292, 2.662, 19.042], [6.859, 7.903, 20.518], [9.506, 5.237, 19.854], [1.951, 1.344, 22.524], [0.207, 4.091, 18.361], [8.482, 7.922, 18.191], [3.705, 5.44, 20.872], [5.454, 4.065, 22.724], [0.394, 2.576, 16.76], [8.955, 4.069, 22.727], [5.48, 6.282, 20.099], [7.085, 0.105, 20.955], [3.704, 1.298, 24.478], [0.203, 6.55, 24.488], [3.706, 10.43, 23.007], [6.882, 5.888, 18.559], [7.204, 6.549, 24.483], [1.955, 4.069, 22.722], [6.02, 6.936, 16.137], [7.479, 2.657, 20.707], [3.842, 0.036, 20.976], [5.522, 2.106, 20.593], [0.207, 3.739, 24.537], [8.481, 0.004, 18.648], [5.454, 7.844, 24.114], [0.203, 10.432, 23.008], [7.768, 4.185, 19.361], [7.203, 3.739, 24.539], [0.211, 0.462, 20.799], [0.203, 8.992, 24.537], [8.952, 1.345, 22.527], [5.572, 3.878, 19.543], [4.791, 5.347, 16.43], [5.412, 0.928, 19.07], [8.595, 7.491, 15.375], [8.841, 1.121, 20.287], [8.806, 7.057, 20.329], [8.953, 7.845, 24.114], [8.955, 6.596, 22.53], [3.706, 6.549, 24.486], [5.454, 2.593, 24.113], [5.452, 1.344, 22.527], [0.204, 1.299, 24.48], [2.123, 1.136, 20.226], [7.202, 8.99, 24.538], [1.629, 2.804, 19.122], [5.452, 6.592, 22.53], [1.625, 5.298, 19.406], [8.954, 2.594, 24.113], [1.953, 7.846, 24.117], [4.198, 4.053, 14.624], [7.252, 5.418, 20.959], [0.204, 5.184, 23.014], [5.455, 9.315, 22.721], [3.705, 5.182, 23.012], [7.205, 1.298, 24.484], [2.133, 7.059, 20.147], [7.205, 5.181, 23.012], [1.953, 6.596, 22.533], [1.954, 2.594, 24.109], [7.205, 10.432, 23.01], [3.704, 3.74, 24.537], [6.067, 9.164, 18.273], [6.566, 4.831, 11.062], [7.971, 9.138, 13.012], [4.306, 5.826, 18.343], [9.188, 1.582, 16.329], [3.195, 10.049, 14.298], [1.234, 4.944, 16.77], [8.908, 4.688, 17.463], [0.347, 4.605, 12.733], [5.533, 6.431, 12.166], [5.011, 3.878, 11.887], [2.298, 3.176, 15.696], [0.211, 7.619, 20.489], [1.539, 7.029, 16.434], [10.201, 7.074, 13.143], [4.215, 0.234, 17.402], [4.138, 7.914, 20.21], [8.869, 2.971, 14.825], [4.539, 9.373, 15.644], [6.522, 8.589, 14.728], [9.891, 8.868, 14.261], [6.879, 4.641, 15.741]]}, "structure_after_r2SCAN": {"cell_angstrom": [10.5, 10.5, 30.0], "elements": "Si O O O O Si Si O O O Si O Si O O Si Si O Si Si O O O O O O O Si O O Si O O O O O O O Si O Si Si O O Si O Si O O O O Si O O O O Si O O O Si O O Si O O Si O O Si Si Si O O O O Hf O O Hf Hf O O O O O Hf O O O O O Hf O O O Hf O O O O O O Hf O O Hf Hf Hf O O O O O Hf O O Hf Hf Hf O O Hf O O Hf O O O O Hf Hf O O Hf O Hf O Hf Hf O Hf Hf O O Po O O Po Po O O O O O Dy O Po O Dy O O O Dy Dy O", "tags": "1111101001001000110101010100110100111100100110101001001000011110010110111121112112111211121211222122111121221212211111122222212121221122221222221111111111111111111111", "positions_angstrom": [[7.954, 9.33, 17.646], [6.57, 2.824, 13.786], [3.579, 8.137, 11.861], [5.394, 9.486, 12.993], [10.31, 0.487, 14.893], [1.683, 9.349, 6.184], [9.152, 6.953, 9.844], [3.358, 4.165, 8.78], [4.925, 0.256, 5.942], [8.509, 8.282, 10.47], [9.61, 0.079, 6.369], [5.833, 0.377, 8.409], [3.144, 1.659, 11.708], [0.012, 7.313, 9.061], [5.95, 8.423, 5.612], [5.747, 9.278, 8.679], [8.439, 1.83, 10.268], [2.517, 3.239, 12.116], [7.364, 8.308, 6.457], [7.683, 3.826, 14.4], [2.105, 6.207, 8.028], [7.919, 9.739, 16.052], [8.967, 1.576, 6.191], [3.442, 6.429, 15.558], [4.511, 8.769, 7.733], [5.554, 8.97, 10.248], [7.072, 8.589, 8.04], [4.584, 9.181, 6.139], [7.686, 3.015, 11.058], [1.652, 1.022, 12.244], [1.116, 0.447, 8.489], [3.967, 3.54, 17.132], [8.209, 4.13, 6.881], [3.106, 8.949, 5.461], [4.2, 1.787, 13.037], [2.824, 5.76, 12.542], [10.023, 1.767, 10.698], [3.727, 0.104, 11.354], [8.014, 2.541, 7.113], [8.266, 6.064, 8.781], [5.014, 3.142, 13.384], [0.682, 6.831, 7.656], [0.907, 7.991, 6.578], [10.072, 9.924, 11.951], [4.654, 9.354, 11.579], [1.533, 2.036, 8.474], [8.507, 9.538, 11.521], [8.243, 2.182, 8.685], [1.501, 5.102, 10.4], [2.145, 10.183, 7.496], [6.48, 2.259, 6.705], [0.489, 0.569, 11.25], [10.131, 0.107, 7.926], [10.202, 5.732, 7.0], [8.146, 4.958, 13.121], [7.892, 6.78, 6.287], [8.597, 5.654, 7.231], [3.987, 2.076, 7.514], [8.492, 9.428, 6.049], [9.184, 5.83, 11.038], [1.805, 4.631, 11.945], [3.88, 6.23, 10.153], [7.902, 0.335, 10.724], [5.31, 1.259, 7.146], [0.48, 10.253, 5.49], [3.486, 2.078, 10.161], [3.064, 2.584, 8.712], [1.184, 10.36, 9.97], [1.698, 8.813, 14.95], [2.675, 5.5, 9.347], [3.986, 6.586, 11.762], [9.695, 5.692, 12.602], [3.808, 2.675, 20.502], [2.764, 0.147, 18.518], [2.235, 9.358, 22.554], [3.14, 1.05, 15.591], [8.042, 6.278, 16.679], [2.326, 7.764, 18.061], [9.233, 9.358, 22.552], [5.798, 9.467, 20.019], [3.573, 4.114, 19.097], [3.985, 9.032, 24.366], [9.516, 2.665, 18.882], [7.132, 7.921, 20.319], [9.732, 5.254, 19.666], [2.23, 1.385, 22.352], [0.416, 4.104, 18.252], [8.734, 7.888, 17.985], [3.948, 5.487, 20.716], [5.734, 4.106, 22.552], [0.574, 2.558, 16.632], [9.235, 4.11, 22.555], [5.723, 6.308, 19.966], [7.364, 0.111, 20.767], [3.984, 1.339, 24.306], [0.483, 6.591, 24.317], [3.986, 10.471, 22.836], [7.045, 5.867, 18.394], [7.484, 6.59, 24.312], [2.235, 4.11, 22.55], [6.175, 6.909, 16.022], [7.705, 2.648, 20.538], [4.17, 0.113, 20.791], [5.74, 2.1, 20.419], [0.487, 3.78, 24.365], [8.778, 0.007, 18.428], [5.734, 7.885, 23.942], [0.483, 10.473, 22.836], [7.967, 4.178, 19.209], [7.483, 3.78, 24.367], [0.466, 0.493, 20.636], [0.483, 9.033, 24.365], [9.232, 1.386, 22.355], [5.794, 3.895, 19.399], [4.93, 5.362, 16.329], [5.678, 0.965, 18.846], [8.683, 7.364, 15.178], [9.094, 1.131, 20.118], [9.075, 7.064, 20.204], [9.233, 7.886, 23.943], [9.235, 6.637, 22.358], [3.985, 6.59, 24.314], [5.733, 2.634, 23.942], [5.732, 1.385, 22.356], [0.484, 1.34, 24.308], [2.368, 1.174, 20.095], [7.482, 9.031, 24.366], [1.844, 2.821, 18.992], [5.732, 6.633, 22.358], [1.848, 5.325, 19.275], [9.234, 2.634, 23.941], [2.233, 7.887, 23.946], [4.33, 4.011, 14.546], [7.52, 5.449, 20.785], [0.484, 5.225, 22.843], [5.735, 9.356, 22.55], [3.985, 5.223, 22.841], [7.485, 1.338, 24.313], [2.401, 7.081, 19.986], [7.485, 5.222, 22.84], [2.233, 6.637, 22.361], [2.234, 2.634, 23.938], [7.485, 10.472, 22.839], [3.984, 3.78, 24.366], [6.36, 9.199, 18.065], [6.774, 4.875, 11.28], [8.003, 9.113, 12.97], [4.472, 5.849, 18.212], [9.396, 1.617, 16.169], [3.237, 9.996, 14.262], [1.439, 4.919, 16.651], [9.091, 4.649, 17.298], [0.356, 4.568, 12.704], [5.545, 6.421, 12.237], [5.2, 3.857, 11.908], [2.488, 3.136, 15.635], [0.474, 7.628, 20.323], [1.709, 7.0, 16.343], [10.235, 7.066, 13.086], [4.394, 0.21, 17.288], [4.414, 7.956, 20.02], [9.042, 3.051, 14.678], [4.605, 9.297, 15.556], [6.578, 8.558, 14.649], [9.904, 8.895, 14.258], [6.987, 4.6, 15.618]]}, "notes_on_the_results": {"known_limit": "Where our DFT code holds a lanthanide's 4f shell in the core, it uses pslibrary's PAW files with an added f projector. That projector was set by agreement with VASP, so a repeat in VASP isn't wholly independent. "}, "run_times": ["melt and quench of 2 cells with the learned potential PET-MAD, 64 runs (166 atoms): 2,064 to 7,037 s each on 4 vCPUs (AMD EPYC, Intel Xeon).", "r²SCAN relaxation in our DFT code, 128 runs (166 atoms): 518 to 2,985 s each on 16 vCPUs (AMD EPYC, Intel Xeon).", "HSE06 single point in our DFT code, 4 runs (166 atoms): 875 to 1,582 s each on 16 vCPUs (AMD EPYC, Intel Xeon)."]}